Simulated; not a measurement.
{"formula": "MgHfPt6", "space_group": "P4/mmm", "property": "Bader charges", "method": {"name": "r²SCAN, with Bader's analysis of the density", "program": "our DFT code", "known_error": "In our tests on over 100 crystals, our DFT code's and VASP's mean charges of an element differed by 0.01 e in the median, and by about 0.3 e at most, in perchlorates, where our DFT code's match a calculation with all the electrons."}, "notes": ["A Bader charge is not an oxidation state: in a salt it's usually smaller, and in an alloy it also counts how the atoms share the space.", "Our own script averages the atoms' charges, and gives any maximum of the density on a bond between two like atoms of a non-metal or metalloid to those atoms.", "Electrons between the atoms, as in an electride, count as an atom's unless the density has a maximum there.", "The values leave out spin–orbit coupling."], "values": {"mean_charges_e": {"Mg": 1.65, "Hf": 2.0, "Pt": -0.61}, "mean_basin_volumes_Å3": {"Mg": 5.0, "Hf": 11.1, "Pt": 18.1}}, "structure": {"cell": {"a": 3.979, "c": 7.882}, "sites": [["Mg", "1a", 0, 0, 0], ["Hf", "1b", 0, 0, 0.5], ["Pt", "1c", 0.5, 0.5, 0], ["Pt", "1d", 0.5, 0.5, 0.5], ["Pt", "4i", 0, 0.5, 0.2484]], "relaxed_in": "r²SCAN", "starting_structure": "a calculated one from the Alexandria database"}, "ground_state": {"method": "r²SCAN", "program": "our DFT code", "energy_above_hull_meV_per_atom": 0, "magnetic_order": "none"}, "run_times": {"this_property": ["Our DFT code, r²SCAN single point with Bader charges (8 atoms, 810 k-points): 26 s on 4 vCPUs (AMD EPYC)."]}}